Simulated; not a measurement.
{"formula": "BiMn7O12", "space_group": "Cm", "property": "surface energy and work function", "of": {"face": "(2 0 -1)", "terminations": ["2 O, with O at 0.21 Å and 3 Mn at 0.92 Å beneath it as cut", "2 O, with Mn4O at 0.95 Å beneath it as cut"]}, "method": {"name": "r²SCAN on a slab", "program": "dft", "known_error": "In our r²SCAN tests on four faces of Fe and Ni, work functions were 0.25 to 1.0 eV too low, and Fe's mean surface energy matched measurement; other magnets' are untested."}, "notes": ["The slab was started in the crystal's magnetic order, and no other was tried at the face.", "The surface stress is rough: in our test on one face of a metal, it went from 0.8 to 1.9 N/m with the mesh and the thickness.", "The moments are sizes, for each element's outermost atoms, however deep those lie. Each is within a sphere whose radius is about 0.4 of its atom's shortest bond, so a change in that bond at the face changes the value by that alone.", "The cut breaks 12.7 Mn–O (1.93 to 1.98 Å) bonds per nm², besides 7.6 Bi–O (2.87 to 2.97 Å) and 7.6 Mn–O (2.76 to 2.86 Å) contacts, for the two new faces together.", "The slab's two sides differ, so its energy and stress are their means, and any pair of numbers is in the order of the terminations.", "The slab's atoms weren't shaken in DFT, so any distortion that orders the orbitals at the face may have been missed. In our tests with a U on six faces whose ions have a choice of orbitals, shaking lowered two surface energies, by 12 and 23%.", "The slab is bare and stoichiometric. A learned potential (PET-OMat) chose its cut and starting positions, from which r²SCAN relaxed it, with its middle held. A reconstruction may have been missed, and no other thickness was tried.", "The values leave out spin–orbit coupling.", "The remaining notes are on the crystal's structure and ground state.", "Without a U, r²SCAN can turn an insulating oxide or halide with moments into a metal.", "r²SCAN can give a metal moments that are too large, or that the real one lacks, and can choose the wrong order.", "r²SCAN's large moments on Mn made several metals' volumes over 5% too large in our tests."], "caution": "Some of these results are doubtful; see the notes after them.", "values": {"mean_surface_energy_J_per_m2": 0.99, "work_function_eV": [5.09, 5.1], "mean_tensile_surface_stress_averaged_over_directions_N_per_m": 3.0, "outer_atoms_move_out_from_slab_middle_A": [{"O": -0.15}, {"O": -0.19}], "moment_within_spheres_of_topmost_atoms_μB": [{"Mn": 3.21}, {"Mn": {"least": 3.22, "greatest": 3.89}}], "their_moment_within_spheres_in_the_crystal_μB": [{"Mn": 3.38}, {"Mn": 3.38}]}, "structure": {"cell": {"a": 10.558, "b": 7.449, "c": 7.464, "beta": 135.14}, "sites": [["Bi", "2a", 0.0087, 0, 0.007], ["Mn", "2a", 0.0318, 0, 0.5038], ["Mn", "2a", 0.5289, 0, 0.0038], ["Mn", "2a", 0.5355, 0, 0.5147], ["Mn", "4b", 0.2793, 0.2434, 0.0079], ["Mn", "4b", 0.285, 0.2506, 0.5063], ["O", "2a", 0.2112, 0, 0.8673], ["O", "2a", 0.2063, 0, 0.4865], ["O", "2a", 0.8547, 0, 0.5143], ["O", "2a", 0.8575, 0, 0.1345], ["O", "4b", 0.033, 0.3073, 0.1828], ["O", "4b", 0.0318, 0.3121, 0.8294], ["O", "4b", 0.2292, 0.326, 0.7039], ["O", "4b", 0.3496, 0.1782, 0.3245]], "relaxed_in": "r²SCAN", "starting_structure": "a calculated one from the Materials Project", "slab": {"atoms": 40, "thickness_A": 10.6, "surface_cell": {"a": 6.45, "b": 6.45, "gamma": 109.4}}}, "ground_state": {"method": "r²SCAN", "program": "dft", "energy_above_hull_meV_per_atom": 30, "magnetic_order": "ferromagnetic", "kind_of_order_is_decided_in_this_method": false}, "notes_on_the_results": {"notes": ["In r²SCAN+U (U = 1.7 eV on Mn) the crystal is a metal. Here it's relaxed and cut without the U, which our slabs keep only for closed shells, or for magnets with a clear gap. The slab's d or f electrons may still have settled in other orbitals than the crystal's, which isn't checked directly.", "The remaining notes are on the crystal's structure and ground state.", "The magnetic order is undecided, since the lowest states are too close to rank with confidence."]}, "run_times": {"this_property": ["The learned potential PET-OMat, first guess at the structure, which DFT may not use (20 atoms): 14 s on 4 vCPUs (AMD EPYC).", "The learned potential PET-OMat, screening and relaxations of candidate slabs, 3 runs (at most 96 atoms): from 3.2 min (1 face) to 7.3 min (12 faces) on 16 vCPUs (AMD EPYC), summing to 16 min.", "r²SCAN relaxation in a fixed cell, 5 runs (40 atoms, 36 k-points, spin-polarised, cell with vacuum, 6 steps): 79 s to 2.9 min each on 16 vCPUs (AMD EPYC), summing to 10 min.", "r²SCAN single point, 8 runs (spin-polarised): from 86 s (40 atoms, 81 k-points, cell with vacuum) to 4.8 min (20 atoms, 1,053 k-points) on 16 vCPUs, summing to 24 min.", "Together these used 13 vCPU-hours.", "These runs were for 5 cuts of its faces together."]}}